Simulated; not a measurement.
{"property": "core-level binding energies and their shifts (XPS)", "surface": "bare Si(100), with buckled dimers (p(2×2))", "species": "Hf(NEtMe)4 (tetrakis(ethylmethylamido)hafnium), adsorbed whole. 2 of its N are each bonded to 1 Si of the surface; its Hf is bonded to 2 Si of the surface.", "structure_from": "r²SCAN+rVV10 in our DFT code relaxed it, after a search with a learned potential. It's the lowest structure found in which the adsorbate stays whole, and its reactions, which may lead lower, weren't searched for. In that functional it lies at -4.14 eV from the clean slab and the free adsorbate.", "series": ["Core levels after adsorption of compounds of Hf on bare Si(100), with buckled dimers (p(2×2)), changing the ligands", "Core levels after adsorption of Hf(NEtMe)4 on the bare (100) faces of group IV, changing the crystal", "Core levels after adsorption of Hf(NEtMe)4 on Si(100), changing how the surface is ended"], "slab": "The slab was cut from the bulk crystal, with 7 atomic layers and an H-capped back. The lowest 2 layers and their H are held. Its pattern was then repeated in a wider cell. Here its cell has 112 Si, 64 H, Hf, 12 C and 4 N in all, on 2.36 nm², which makes 0.42 of the added species per nm². The p(2×2) buckling stands in for the real face's closely related c(4×2).", "definition": "A binding energy is the energy that takes one electron out of that atom's core shell, with the other electrons relaxed and the nuclei held, as in the main line of an X-ray photoelectron spectrum (XPS). It counts from the clean face's vacuum level, with the substrate's own lines held where they are on the clean face, as spectra are aligned in practice. A measured spectrum counts from the sample's Fermi level, and so lies several eV lower, so it's the distances between the lines here, the substrate's included, that compare with one. A shift is this line less the other, so that a positive one is a higher binding energy. Its initial-state part is the change in the depth of the shell's Kohn–Sham level without a hole, and its final-state part is the rest, which is negative where the hole is better screened. Satellites, multiplets and vibrations are left out.", "method": "Plane-wave PAW DFT in VASP 6.6.1, in r²SCAN, HSE06 and PBEsol, all on that one structure, with a cutoff of 450 eV, real-space projectors, Gaussian smearing of 0.05 eV, a shifted 2×2 mesh, and the Coulomb kernel cut off across the vacuum. The PAW files are Si_GW, H, Hf_sv_GW, C and N_GW. Each energy is the difference of two self-consistent total energies, with and without the hole (ΔSCF). The hole is spherical and has no spin, and the rest of the core is frozen. The runs have no spin. The electron leaves the slab. Our own classical correction turns the thin slab, with a hole in every cell, into a thick solid with one hole. It treats the hole as a charge in a layered dielectric (after Komsa and Pasquarello, Phys. Rev. Lett. 110, 095505, 2013), whose permittivity is the slab's own answer to a field in r²SCAN. With a hole the bands' fillings are held, with few or no empty bands, so VASP's warnings of too few bands and of their order are expected. The energy is minimised until a step gains under 3 meV, or for at most 16 steps (twice, if those still gain over 30), in PBEsol from the ground state's orbitals, and then in each other functional from the last one's. That aims at the state which grows out of the ground state, though where the hole pulls an empty level down, electrons can drift into it. HSE06 took one point of that mesh, plus r²SCAN's change from there to the whole mesh. Charges are Bader's, from critic2, and count the hole's own. They're only a rough guide to a shift, since a hole makes its atom's basin swell, and the border between two atoms of one element moves easily. So a species' gain of Bader electrons overstates what the hole draws from the slab, most of all where its atom is bonded to the surface. A bond here is a distance within about 0.4 Å of the sum of two covalent radii.", "scale": "The calculation gives only differences, so each functional is made to match one measured line of each element, which no shift depends on: Hf 4f7/2 at 14.2 eV from the Fermi level in hafnium (as given by the X-Ray Data Booklet), with HSE06 made to match r²SCAN on HfCl4 gas instead; N 1s at 405.52 eV in NH3 gas (as given by Jana and Herbert, 2023); C 1s at 290.84 eV in CH4 gas (as given by Wang and Chong, 2025); Si 2p3/2 at 107.1 eV in SiH4 gas (our estimate from the 107.3 eV that Ozaki et al., 2016 give for Si 2p, which we take for the doublet's centre). ", "known_errors": "Our lab check was on bare and ended faces of Si, Ge, diamond and SiC, small organic molecules on Si and Ge, and bare III–V faces. r²SCAN missed 31 measured shifts between two lines of one element in one sample by 0.12 eV on average, or 25% of their mean size (HSE06 by 0.12 eV and PBEsol by 0.14 eV), and by 0.6 at most, and had the right sign in 24 of the 25 of 0.2 eV or more. It missed 6 distances between lines of unlike elements by 0.17 eV on average, or 0.06% (HSE06 by 0.16 eV and PBEsol by 0.24 eV), and by 0.3 at most. In a change of those from one species or surface to another it missed by 0.23 eV, or 25% of the changes' mean size. That met our own marks. It had no case like this one, with such a species on this sort of substrate, so these values' errors may be larger. A transition metal's own line in a compound is less sure: r²SCAN missed 6 measured shifts of Ti, Cr, Fe and Co between gases by 0.45 eV on average, or 18% (HSE06 by 0.30 eV). The scale of Hf is set in a metallic crystal, and carries over to other materials less well. On such scales r²SCAN's binding energies of gases were off from measurements by -0.1 to +0.1 eV for Sn, -1.2 to -0.3 eV for Ti, -1.1 to -0.3 eV for Cr, +0.3 to +0.4 eV for Fe and +0.2 to +0.9 eV for Co (at most 0.3%), and no other element was tested. A distance between such a line and another element's has that error too, and shifts between like compounds should be surer. On the molecules by which we chose the PAW files, r²SCAN's shifts differed on average from those of all-electron PySCF, whose whole core relaxes, by 0.04 eV for Hf (2%; 3 molecules; 0.25 eV in the final-state part alone), 0.04 eV for N (1%; 8 molecules; 0.02 eV in the final-state part alone), 0.05 eV for C (1%; 10 molecules; 0.03 eV in the final-state part alone) and 0.18 eV for Si (7%; 6 molecules; 0.11 eV in the final-state part alone). In tests on a few insulators and semiconductors, a line moved by 0.03 eV on average and 0.16 at most with the holes twice as far apart, at the same coverage (21 holes, in PBEsol); by 0.03 eV on average and 0.10 at most with a thicker slab (9 holes, in PBEsol); by 0.01 eV on average and 0.08 at most with a finer k-mesh (15 holes, in PBEsol); by 0.03 eV on average and 0.13 at most with a cutoff of 600 eV and exact projectors (9 holes, in r²SCAN). No shift of a surface species from a free molecule was checked against measurements, and such a one also has the error of the face's vacuum level. The lines are for this coverage, and include the field of the species in the other cells. In three PBEsol tests outside metals, a quarter of the coverage moved a line by 0.14 to 0.37 eV, or 14 to 27% of the species' change to the vacuum level. A line also depends on its structure: bonds 0.02 Å shorter moved one molecule's Hf 4f by 0.22 eV.", "substrate": {"about": "Its own lines are of a hole on one atom near the clean slab's middle, which is only 4 Å under its outermost atoms, moved by their initial-state shifts to the mean of that element's atoms there.", "binding_energy_eV": {"Si 2p3/2": {"r²SCAN": 104.24, "HSE06": 104.29, "PBEsol": 104.34}}, "standard_deviation_of_those_atoms'_levels_in_r²SCAN_eV": {"Si": 0.17}, "electronic_permittivity_in_the_slab's_middle_in_r²SCAN": 12.8, "change_of_the_vacuum_level_from_the_clean_face's_in_r²SCAN_eV": -1.0}, "lines": [{"line": "Hf 4f7/2", "atom": "Hf1", "which_is": "Hf in Hf(NEtMe)4, bonded to 4 N, and to 2 Si of the surface", "atoms_like_it_with_itself": 1, "bond_lengths_ang": {"N": [2.04, 2.04, 2.38, 2.4], "surface Si": [2.98, 3.17]}, "height_over_the_clean_face's_outermost_heavy_atom_ang": 2.0, "doubt": "Its energy was slow to settle, probably as electrons drifted into a level that the hole pulls down. So every functional's value may include some or all of that transfer, and a measured line may be split, or lie higher. ", "binding_energy_eV": {"r²SCAN": 21.15, "HSE06": 21.14, "PBEsol": 20.79}, "shifts": [{"from": "free Hf(NEtMe)4's Hf bonded to 4 N", "eV": {"r²SCAN": 1.01, "HSE06": 1.02, "PBEsol": 0.93}, "initial-state_part_in_r²SCAN_eV": 2.8, "final-state_part_in_r²SCAN_eV": -1.79}], "in_r²SCAN": {"bader_charge_without_and_with_the_hole_e": [2.25, 2.08], "species'_gain_of_bader_electrons_with_the_hole": 0.59, "correction_for_the_hole's_images_already_included_eV": 1.54}}, {"line": "N 1s", "atom": "N2", "which_is": "N in Hf(NEtMe)4, bonded to 2 C and Hf, and to Si of the surface", "atoms_like_it_with_itself": 2, "bond_lengths_ang": {"C": [1.49, 1.5], "Hf": [2.38], "surface Si": [1.86]}, "height_over_the_clean_face's_outermost_heavy_atom_ang": 1.3, "binding_energy_eV": {"r²SCAN": 404.23, "HSE06": 404.27, "PBEsol": 404.29}, "shifts": [{"from": "free Hf(NEtMe)4's N bonded to 2 C and Hf", "eV": {"r²SCAN": 1.46, "HSE06": 1.44, "PBEsol": 1.33}, "initial-state_part_in_r²SCAN_eV": 3.04, "final-state_part_in_r²SCAN_eV": -1.58}], "in_r²SCAN": {"bader_charge_without_and_with_the_hole_e": [-1.49, -1.32], "species'_gain_of_bader_electrons_with_the_hole": 0.25, "correction_for_the_hole's_images_already_included_eV": 1.48}}, {"line": "C 1s", "atom": "C3", "which_is": "C in Hf(NEtMe)4, bonded to 2 H, N and C", "atoms_like_it_with_itself": 2, "bond_lengths_ang": {"H": [1.09, 1.1], "N": [1.46], "C": [1.53]}, "height_over_the_clean_face's_outermost_heavy_atom_ang": 3.5, "binding_energy_eV": {"r²SCAN": 290.58, "HSE06": 290.57, "PBEsol": 290.58}, "shifts": [{"from": "free Hf(NEtMe)4's C bonded to 2 H, N and C", "eV": {"r²SCAN": -0.23, "HSE06": -0.28, "PBEsol": -0.25}, "initial-state_part_in_r²SCAN_eV": 1.14, "final-state_part_in_r²SCAN_eV": -1.37}], "in_r²SCAN": {"bader_charge_without_and_with_the_hole_e": [0.37, -0.76], "species'_gain_of_bader_electrons_with_the_hole": 0.22, "range_of_the_like_atoms'_initial-state_shifts_from_this_one_eV": [0.0, 0.19], "correction_for_the_hole's_images_already_included_eV": 1.72}}, {"line": "C 1s", "atom": "C4", "which_is": "C in Hf(NEtMe)4, bonded to 2 H, N and C", "atoms_like_it_with_itself": 2, "bond_lengths_ang": {"H": [1.09, 1.1], "N": [1.5], "C": [1.52]}, "height_over_the_clean_face's_outermost_heavy_atom_ang": 1.4, "binding_energy_eV": {"r²SCAN": 290.91, "HSE06": 290.93, "PBEsol": 290.81}, "shifts": [{"from": "free Hf(NEtMe)4's C bonded to 2 H, N and C", "eV": {"r²SCAN": 0.08, "HSE06": 0.07, "PBEsol": -0.03}, "initial-state_part_in_r²SCAN_eV": 1.74, "final-state_part_in_r²SCAN_eV": -1.66}], "in_r²SCAN": {"bader_charge_without_and_with_the_hole_e": [0.32, -0.78], "species'_gain_of_bader_electrons_with_the_hole": 0.2, "correction_for_the_hole's_images_already_included_eV": 1.5}}, {"line": "N 1s", "atom": "N5", "which_is": "N in Hf(NEtMe)4, bonded to 2 C and Hf", "atoms_like_it_with_itself": 2, "bond_lengths_ang": {"C": [1.46, 1.46], "Hf": [2.04]}, "height_over_the_clean_face's_outermost_heavy_atom_ang": 3.5, "binding_energy_eV": {"r²SCAN": 402.98, "HSE06": 402.97, "PBEsol": 403.14}, "shifts": [{"from": "free Hf(NEtMe)4's N bonded to 2 C and Hf", "eV": {"r²SCAN": 0.25, "HSE06": 0.18, "PBEsol": 0.22}, "initial-state_part_in_r²SCAN_eV": 1.68, "final-state_part_in_r²SCAN_eV": -1.43}], "in_r²SCAN": {"bader_charge_without_and_with_the_hole_e": [-1.26, -1.19], "species'_gain_of_bader_electrons_with_the_hole": 0.3, "correction_for_the_hole's_images_already_included_eV": 1.69}}, {"line": "C 1s", "atom": "C6", "which_is": "C in Hf(NEtMe)4, bonded to 3 H and N", "atoms_like_it_with_itself": 4, "bond_lengths_ang": {"H": [1.09, 1.1, 1.1], "N": [1.46]}, "height_over_the_clean_face's_outermost_heavy_atom_ang": 4.7, "binding_energy_eV": {"r²SCAN": 290.89, "HSE06": 290.86, "PBEsol": 290.84}, "shifts": [{"from": "free Hf(NEtMe)4's C bonded to 3 H and N (the mean of 4 such atoms, at 290.79 eV in r²SCAN, which lie from 290.73 to 290.92)", "eV": {"r²SCAN": 0.1, "HSE06": 0.04, "PBEsol": 0.08}, "initial-state_part_in_r²SCAN_eV": 1.23, "final-state_part_in_r²SCAN_eV": -1.13}], "in_r²SCAN": {"bader_charge_without_and_with_the_hole_e": [0.35, -0.8], "species'_gain_of_bader_electrons_with_the_hole": 0.25, "range_of_the_like_atoms'_initial-state_shifts_from_this_one_eV": [-0.26, 0.29], "correction_for_the_hole's_images_already_included_eV": 1.82}}, {"line": "C 1s", "atom": "C7", "which_is": "C in Hf(NEtMe)4, bonded to 3 H and C", "atoms_like_it_with_itself": 4, "bond_lengths_ang": {"H": [1.09, 1.09, 1.09], "C": [1.53]}, "height_over_the_clean_face's_outermost_heavy_atom_ang": 4.9, "binding_energy_eV": {"r²SCAN": 290.3, "HSE06": 290.26, "PBEsol": 290.29}, "shifts": [{"from": "free Hf(NEtMe)4's C bonded to 3 H and C", "eV": {"r²SCAN": 0.2, "HSE06": 0.15, "PBEsol": 0.18}, "initial-state_part_in_r²SCAN_eV": 1.22, "final-state_part_in_r²SCAN_eV": -1.02}], "in_r²SCAN": {"bader_charge_without_and_with_the_hole_e": [-0.03, -1.08], "species'_gain_of_bader_electrons_with_the_hole": 0.19, "range_of_the_like_atoms'_initial-state_shifts_from_this_one_eV": [0.0, 0.24], "correction_for_the_hole's_images_already_included_eV": 1.89}}, {"line": "Si 2p3/2", "atom": "Si8", "which_is": "surface Si bonded to 3 Si, and to Hf of the species", "atoms_like_it_with_itself": 2, "bond_lengths_ang": {"Si": [2.35, 2.37, 2.39], "species Hf": [3.17]}, "height_over_the_clean_face's_outermost_heavy_atom_ang": -0.1, "binding_energy_eV": {"r²SCAN": 103.42, "HSE06": 103.49, "PBEsol": 103.65}, "shifts": [{"from": "the substrate's own line", "eV": {"r²SCAN": -0.82, "HSE06": -0.8, "PBEsol": -0.69}, "initial-state_part_in_r²SCAN_eV": -0.81, "final-state_part_in_r²SCAN_eV": -0.01}], "in_r²SCAN": {"bader_charge_without_and_with_the_hole_e": [-0.03, -1.3], "correction_for_the_hole's_images_already_included_eV": 1.34}}, {"line": "Si 2p3/2", "atom": "Si9", "which_is": "surface Si bonded to 3 Si, and to N of the species", "atoms_like_it_with_itself": 2, "bond_lengths_ang": {"Si": [2.34, 2.37, 2.37], "species N": [1.86]}, "height_over_the_clean_face's_outermost_heavy_atom_ang": -0.4, "binding_energy_eV": {"r²SCAN": 104.69, "HSE06": 104.76, "PBEsol": 104.74}, "shifts": [{"from": "the substrate's own line", "eV": {"r²SCAN": 0.44, "HSE06": 0.46, "PBEsol": 0.4}, "initial-state_part_in_r²SCAN_eV": 0.3, "final-state_part_in_r²SCAN_eV": 0.14}], "in_r²SCAN": {"bader_charge_without_and_with_the_hole_e": [0.41, -0.51], "correction_for_the_hole's_images_already_included_eV": 1.35}}], "agreement_of_the_functionals": {"shifts_whose_sign_they_agree_on": 7, "shifts_whose_sign_they_disagree_on": 0, "other_shifts_within_0.1_eV_of_zero_in_one_or_more": 2, "their_mean_span": "0.08 eV, or 16% of the shifts' mean size"}, "clean_face's_top_atoms'_binding_energies_in_r²SCAN_eV": ["Si bonded to 3 Si, 0.0 Å deep: 103.74", "Si bonded to 4 Si, 1.5 Å deep: 104.27", "Si bonded to 3 Si, 0.7 Å deep: 104.46"], "structure": {"about": "In Å, with z along the outward normal. The atoms with lines are numbered, and the rest of the species and the slab's nearest atoms follow.", "cell_ang": [[15.375, 0.0, 0.0], [0.0, 15.375, 0.0], [0.0, 0.0, 26.0]], "atoms": ["Hf1 0.00 0.00 0.00", "N2 1.71 1.52 -0.65", "C3 1.64 -2.22 1.47", "C4 1.42 2.99 -0.61", "N5 1.05 -0.89 1.50", "C6 1.45 -0.19 2.72", "C7 -3.04 0.63 2.92", "Si8 1.90 -1.41 -2.10", "Si9 1.91 0.94 -2.40", "C -3.69 -2.77 0.15", "C -2.67 -1.65 0.24", "N -1.46 -1.80 -0.64", "C -0.95 -3.19 -0.55", "H -3.98 -2.99 -0.87", "H -3.34 -3.69 0.61", "H -4.59 -2.46 0.69", "H -2.31 -1.58 1.27", "H -3.13 -0.69 -0.01", "H 0.01 -3.26 -1.06", "H -0.81 -3.46 0.50", "H -1.64 -3.89 -1.01", "C -1.53 0.61 2.65", "N -1.14 1.07 1.31", "C -1.71 2.39 1.06", "H -3.60 0.11 2.15", "H -3.43 1.65 2.98", "H -3.24 0.15 3.88", "H -1.04 1.24 3.41", "H -1.16 -0.40 2.80", "H -2.79 2.34 0.85", "H -1.25 2.86 0.19", "H -1.56 3.05 1.92", "C 1.16 -3.15 2.58", "H 0.07 -3.19 2.60", "H 1.51 -2.84 3.56", "H 1.53 -4.16 2.41", "H 2.74 -2.13 1.52", "H 1.44 -2.67 0.50", "H 1.14 0.86 2.69", "H 2.54 -0.22 2.83", "H 1.02 -0.63 3.62", "C 1.40 3.59 0.78", "C 2.97 1.25 0.09", "H 0.96 4.59 0.73", "H 2.41 3.70 1.19", "H 0.81 2.99 1.47", "H 2.17 3.51 -1.23", "H 0.45 3.14 -1.11", "H 3.77 1.90 -0.28", "H 3.27 0.21 -0.05", "H 2.84 1.44 1.16", "Si -1.73 -1.24 -2.38", "Si 0.03 1.65 -3.60", "Si 0.16 -1.92 -3.59", "Si 3.89 1.70 -3.47", "Si 3.88 -1.90 -3.36", "Si -3.71 -1.95 -3.49", "Si -1.74 1.13 -2.14", "Si -5.70 -1.02 -2.70", "Si 5.88 0.76 -2.70", "Si 0.09 -0.14 -5.08", "Si 3.90 -0.17 -4.94", "Si -1.83 8.49 -2.72", "Si 2.01 6.62 -2.72", "Si -0.02 5.73 -3.46"]}, "run_times": ["the ground state of a slab in VASP, in PBEsol and then r²SCAN, with its answer to a field (193 atoms): 2,350 s on 32 vCPUs (AMD EPYC).", "the ground state of a slab in VASP, in PBEsol and then r²SCAN and then HSE06 (193 atoms): 5,955 s on 16 vCPUs (Intel Xeon).", "a core hole of a slab in VASP, in PBEsol and then r²SCAN, 9 runs (193 atoms): 729 to 1,259 s each on 32 vCPUs (AMD EPYC, Intel Xeon).", "a core hole of a slab in VASP, in PBEsol and then r²SCAN and then HSE06, 9 runs (193 atoms): 2,161 to 4,839 s each on 16 vCPUs (AMD EPYC, Intel Xeon)."]}